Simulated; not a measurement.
{"material": "amorphous Ti₀.₇Hf₀.₃O₂ on Si", "family": "amorphous insulators on silicon, germanium and other cubic channels", "design": {"channel": "Si", "host": "Ti", "guest": "Hf", "share": 0.3, "nitrogen": 0}, "what": "one periodic stack of amorphous Ti₀.₇Hf₀.₃O₂ and Si(001), with two interfaces", "formula": "Hf11Ti26O90Si88", "method": "A stack is periodic, with two abrupt interfaces on Si(001), and has no native oxide, interlayer, hydrogen or fixed charge. The insulator has just enough extra anions to take the electrons of the faces' cut bonds. The insulator was melted and quenched between the faces by the learned potential PET-MAD, with every mass set to 25 u, under restraints that keep the channel whole, its back bonds free of anions, the anions apart and the film unpolarised. Then r²SCAN relaxed it for up to about eight steps at one k-point, with the channel's inner planes held, and lined up the two sides by the potentials at their atoms. The insulator's edges are medians over 6 cells of the glass alone, which PET-MAD quenched and r²SCAN relaxed. They are from PBE0 with 1/ε∞ of exact exchange, in one snapshot of PET-MAD's zero-point and 300 K vibrations. The channel's edges are HSE06's at r²SCAN's lattice, with the valence edge raised as spin–orbit coupling raises r²SCAN's. The code is our DFT code, but for the channel's lattice and spin–orbit shift and the glass's ε∞, which are VASP's.", "check_against_measurements": {"summary": "This method failed its check, against internal photoemission from one group on 12 channels and photoemission from seven groups on silicon. Between channels, a change in the insulator's conduction edge over the channel's valence edge was 0.68 eV off (root mean square), where 0.5 was allowed and predicting no change gives 0.70. A change of insulator was 0.69 eV off for electrons, against 0.64, and 0.87 for holes, against 0.92. Without silica, both were about twice as far off as predicting no change. Against internal photoemission, the conduction edges of insulators other than silica lay 0.5 eV too low on silicon, on average, and 0.5 eV too high on germanium. Barriers for holes were 0.7 eV too high on average, and Al₂O₃'s and HfO₂'s on silicon 0.9 to 2.3 eV too high. Nine of the alloy channels weren't compared, SiGe among them. The channel's gap, which the barrier for electrons subtracts, is unchecked, as are the density, the permittivity and the bonds.", "properties": {}}, "caveats": ["The potential feels no long-range field, and it sets where the ions near the interface end up, and so the interface's dipole. Melting eight pairs again in r²SCAN moved their mean barriers by up to 0.7 eV, and the standard errors leave that out.", "A stack has a gap if r²SCAN gives it over 0.3 eV at its one k-point. The others are averaged in, and the mean is unsound if they are the majority.", "By our own rule, a cell is partly crystallised if its cations' strongest Bragg peak is over half a perfect crystal's. Glassy ones have 0.15 to 0.4 of it, and some lie between.", "The hybrid's gaps of these glasses can miss those of real films by about 2 eV either way. Silica's is 9.9 eV against a measured 8.9 (Afanas'ev and Stesmans, 2000)."], "against_photoemission": "This very pair wasn't compared. In the check's TiO₂ on Si, the barrier for holes is 1.13 eV above one group's measured value. This design may miss by another amount.", "this_stack": {"electron_barrier_ev": -0.016, "hole_barrier_ev": 3.817, "r2scan_gap_at_one_k_point_ev": 0.088}, "mean_of_all_stacks": {"electron_barrier_ev": 0.299, "hole_barrier_ev": 3.501, "percent_with_a_gap": 60.0}, "partly_crystallised": false, "strongest_bragg_peak_of_the_cations": 0.217, "mean_atom_of_the_channel_faces": {"bonds_to_insulator_anions": 2.062, "bonds_to_insulator_cations": 0.0, "bonds_along_the_face": 0.0, "share_with_under_four_bonds": 0.0}, "largest_force_left_ev_angstrom": 0.09, "quench_ps": 13.8, "structure_from_learned_potential": {"lattice_angstrom": [[10.88, 0.0, 0.0], [0.0, 10.88, 0.0], [0.0, 0.0, 30.506]], "sites_fractional": [["Si", 0.0275, 0.0298, 0.4531], ["Si", 0.2462, 0.228, 0.4469], ["Si", 0.9688, 0.4809, 0.4421], ["Si", 0.2728, 0.7681, 0.4405], ["Si", 0.4752, 0.9763, 0.4463], ["Si", 0.7723, 0.2652, 0.4419], ["Si", 0.5273, 0.5227, 0.4505], ["Si", 0.7429, 0.722, 0.4387], ["Si", 0.1316, 0.3762, 0.4054], ["Si", 0.3746, 0.1181, 0.3997], ["Si", 0.122, 0.8802, 0.4037], ["Si", 0.3854, 0.6238, 0.4012], ["Si", 0.6204, 0.3724, 0.4031], ["Si", 0.8854, 0.1233, 0.402], ["Si", 0.6279, 0.876, 0.4031], ["Si", 0.8739, 0.6161, 0.393], ["Si", 0.0063, 0.2533, 0.3577], ["Si", 0.2461, 0.998, 0.3561], ["Si", 0.0026, 0.753, 0.3567], ["Si", 0.2521, 0.5008, 0.3585], ["Si", 0.4986, 0.2484, 0.3574], ["Si", 0.7529, 0.0013, 0.3583], ["Si", 0.5051, 0.7523, 0.3565], ["Si", 0.7419, 0.4918, 0.3543], ["Si", 0.125, 0.125, 0.3121], ["Si", 0.375, 0.375, 0.3121], ["Si", 0.125, 0.625, 0.3121], ["Si", 0.375, 0.875, 0.3121], ["Si", 0.625, 0.125, 0.3121], ["Si", 0.875, 0.375, 0.3121], ["Si", 0.625, 0.625, 0.3121], ["Si", 0.875, 0.875, 0.3121], ["Si", 0.0, 0.0, 0.2675], ["Si", 0.25, 0.25, 0.2675], ["Si", 0.0, 0.5, 0.2675], ["Si", 0.25, 0.75, 0.2675], ["Si", 0.5, 0.0, 0.2675], ["Si", 0.75, 0.25, 0.2675], ["Si", 0.5, 0.5, 0.2675], ["Si", 0.75, 0.75, 0.2675], ["Si", 0.125, 0.375, 0.2229], ["Si", 0.375, 0.125, 0.2229], ["Si", 0.125, 0.875, 0.2229], ["Si", 0.375, 0.625, 0.2229], ["Si", 0.625, 0.375, 0.2229], ["Si", 0.875, 0.125, 0.2229], ["Si", 0.625, 0.875, 0.2229], ["Si", 0.875, 0.625, 0.2229], ["Si", 0.0, 0.25, 0.1783], ["Si", 0.25, 0.0, 0.1783], ["Si", 0.0, 0.75, 0.1783], ["Si", 0.25, 0.5, 0.1783], ["Si", 0.5, 0.25, 0.1783], ["Si", 0.75, 0.0, 0.1783], ["Si", 0.5, 0.75, 0.1783], ["Si", 0.75, 0.5, 0.1783], ["Si", 0.125, 0.125, 0.1337], ["Si", 0.375, 0.375, 0.1337], ["Si", 0.125, 0.625, 0.1337], ["Si", 0.375, 0.875, 0.1337], ["Si", 0.625, 0.125, 0.1337], ["Si", 0.875, 0.375, 0.1337], ["Si", 0.625, 0.625, 0.1337], ["Si", 0.875, 0.875, 0.1337], ["Si", 0.9974, 0.0008, 0.0886], ["Si", 0.2474, 0.2524, 0.0873], ["Si", 0.9948, 0.4997, 0.0878], ["Si", 0.2469, 0.754, 0.0877], ["Si", 0.4949, 0.0002, 0.0882], ["Si", 0.7496, 0.2542, 0.0867], ["Si", 0.4965, 0.4991, 0.0872], ["Si", 0.7452, 0.7559, 0.0885], ["Si", 0.1135, 0.3707, 0.041], ["Si", 0.363, 0.1167, 0.0435], ["Si", 0.1192, 0.8788, 0.0425], ["Si", 0.3664, 0.6232, 0.0424], ["Si", 0.6214, 0.3775, 0.0399], ["Si", 0.8734, 0.1233, 0.0426], ["Si", 0.6161, 0.8749, 0.0416], ["Si", 0.8689, 0.6308, 0.0447], ["Si", 0.0154, 0.2192, 0.9936], ["Si", 0.2168, 0.0064, 0.985], ["Si", 0.0029, 0.7384, 0.9964], ["Si", 0.2079, 0.5272, 0.9997], ["Si", 0.5103, 0.223, 0.0004], ["Si", 0.7252, 0.0216, 0.9988], ["Si", 0.507, 0.7282, 0.9966], ["Si", 0.7251, 0.5345, 0.9979], ["Ti", 0.658, 0.7225, 0.8468], ["O", 0.9238, 0.8296, 0.6961], ["O", 0.2022, 0.6854, 0.4761], ["Ti", 0.6299, 0.309, 0.7718], ["O", 0.7509, 0.3581, 0.6536], ["O", 0.6983, 0.8599, 0.627], ["O", 0.5726, 0.2126, 0.6341], ["O", 0.527, 0.0425, 0.4902], ["O", 0.5661, 0.0956, 0.894], ["Ti", 0.3214, 0.8021, 0.5871], ["O", 0.2207, 0.6844, 0.8836], ["O", 0.0865, 0.721, 0.6411], ["Ti", 0.2977, 0.6361, 0.8216], ["Ti", 0.9223, 0.2173, 0.7637], ["Ti", 0.6822, 0.3231, 0.5898], ["Ti", 0.1418, 0.5971, 0.5227], ["O", 0.8456, 0.0871, 0.8765], ["O", 0.5547, 0.2742, 0.5489], ["O", 0.4344, 0.5143, 0.5822], ["Hf", 0.0317, 0.7194, 0.8406], ["Ti", 0.8268, 0.5455, 0.8961], ["O", 0.6207, 0.1259, 0.9877], ["Ti", 0.2987, 0.3486, 0.6536], ["O", 0.3676, 0.9388, 0.867], ["O", 0.6879, 0.6995, 0.7865], ["O", 0.9239, 0.7904, 0.5577], ["O", 0.6393, 0.6224, 0.4563], ["O", 0.8459, 0.7125, 0.8641], ["O", 0.3391, 0.2605, 0.5968], ["O", 0.6159, 0.6307, 0.983], ["O", 0.7672, 0.2061, 0.5713], ["O", 0.4383, 0.8193, 0.751], ["O", 0.9471, 0.7486, 0.7807], ["Hf", 0.9369, 0.2533, 0.8829], ["O", 0.0417, 0.1472, 0.7312], ["O", 0.3727, 0.8702, 0.4596], ["O", 0.8332, 0.7456, 0.4794], ["O", 0.1675, 0.8913, 0.9521], ["O", 0.9789, 0.998, 0.5025], ["Ti", 0.901, 0.9483, 0.5537], ["O", 0.1371, 0.1307, 0.4606], ["O", 0.2964, 0.0587, 0.7713], ["O", 0.1248, 0.1237, 0.9773], ["O", 0.7184, 0.1944, 0.4844], ["O", 0.439, 0.7709, 0.9511], ["O", 0.0042, 0.5645, 0.5682], ["O", 0.2087, 0.4666, 0.625], ["Ti", 0.8614, 0.4456, 0.6998], ["O", 0.1086, 0.6337, 0.9837], ["Ti", 0.8174, 0.9314, 0.6601], ["Hf", 0.5138, 0.6351, 0.7618], ["Hf", 0.3043, 0.8362, 0.9152], ["O", 0.4936, 0.4936, 0.502], ["O", 0.1152, 0.6091, 0.7186], ["O", 0.4589, 0.9607, 0.6701], ["O", 0.303, 0.4767, 0.8587], ["O", 0.2141, 0.3684, 0.7076], ["Ti", 0.8191, 0.7435, 0.7447], ["O", 0.7214, 0.4816, 0.5549], ["O", 0.3362, 0.2007, 0.8655], ["O", 0.3291, 0.2693, 0.4883], ["O", 0.3406, 0.0208, 0.9498], ["Ti", 0.6711, 0.2262, 0.6802], ["O", 0.3567, 0.7224, 0.6396], ["O", 0.961, 0.4783, 0.6552], ["Ti", 0.2468, 0.3223, 0.8442], ["O", 0.5406, 0.0251, 0.5784], ["O", 0.8361, 0.3959, 0.8707], ["Ti", 0.4669, 0.5795, 0.6436], ["O", 0.7752, 0.3093, 0.736], ["Hf", 0.379, 0.3665, 0.5414], ["Ti", 0.3936, 0.8246, 0.6923], ["O", 0.9313, 0.7745, 0.9514], ["O", 0.7886, 0.0845, 0.7766], ["O", 0.565, 0.9925, 0.7957], ["O", 0.1286, 0.5644, 0.8078], ["O", 0.5018, 0.6652, 0.697], ["O", 0.2423, 0.4765, 0.9501], ["O", 0.4747, 0.7782, 0.5632], ["Ti", 0.1683, 0.5164, 0.8996], ["O", 0.3049, 0.1738, 0.6748], ["O", 0.6463, 0.2453, 0.8239], ["O", 0.7355, 0.9666, 0.5396], ["O", 0.9847, 0.3971, 0.7434], ["O", 0.2981, 0.9648, 0.5963], ["O", 0.1119, 0.3463, 0.8793], ["Ti", 0.0887, 0.7641, 0.6969], ["O", 0.9883, 0.5552, 0.4886], ["O", 0.2263, 0.8556, 0.7011], ["O", 0.4459, 0.2554, 0.9528], ["O", 0.021, 0.8794, 0.8688], ["Hf", 0.6799, 0.0698, 0.8467], ["O", 0.6127, 0.6014, 0.6195], ["Ti", 0.6618, 0.0211, 0.7463], ["O", 0.7998, 0.5053, 0.9524], ["Hf", 0.2191, 0.1863, 0.7347], ["O", 0.2268, 0.4634, 0.5267], ["O", 0.8686, 0.3745, 0.4562], ["O", 0.2307, 0.7881, 0.8078], ["Hf", 0.4093, 0.0908, 0.6232], ["O", 0.7838, 0.9727, 0.9539], ["O", 0.472, 0.7019, 0.8269], ["Ti", 0.6309, 0.1231, 0.5285], ["Ti", 0.0728, 0.5609, 0.6228], ["O", 0.7531, 0.0795, 0.6849], ["O", 0.2159, 0.3155, 0.7855], ["O", 0.6852, 0.7177, 0.5467], ["Hf", 0.8659, 0.8858, 0.9041], ["O", 0.7116, 0.8735, 0.724], ["O", 0.9088, 0.9857, 0.6149], ["O", 0.9765, 0.2253, 0.8163], ["O", 0.6633, 0.5879, 0.8787], ["Hf", 0.8528, 0.6373, 0.5327], ["Ti", 0.5821, 0.5843, 0.5588], ["Ti", 0.4179, 0.1341, 0.9126], ["O", 0.6965, 0.8828, 0.8667], ["Hf", 0.3704, 0.9209, 0.8021], ["O", 0.5732, 0.1858, 0.7313], ["Ti", 0.1414, 0.4781, 0.7535], ["Ti", 0.62, 0.8725, 0.5747], ["O", 0.954, 0.2611, 0.9475], ["O", 0.4399, 0.4253, 0.6668], ["O", 0.8081, 0.5945, 0.7162], ["O", 0.0097, 0.5742, 0.8889], ["O", 0.3388, 0.568, 0.769], ["O", 0.2065, 0.7109, 0.5614], ["O", 0.5715, 0.4591, 0.7665]]}, "structure_after_r2scan": {"lattice_angstrom": [[10.88, 0.0, 0.0], [0.0, 10.88, 0.0], [0.0, 0.0, 30.506]], "sites_fractional": [["Si", 0.0319, 0.0305, 0.4525], ["Si", 0.248, 0.2265, 0.4477], ["Si", 0.9716, 0.4805, 0.4424], ["Si", 0.2787, 0.7711, 0.4428], ["Si", 0.4791, 0.9774, 0.4465], ["Si", 0.7775, 0.2676, 0.4426], ["Si", 0.5315, 0.5239, 0.4507], ["Si", 0.7449, 0.7216, 0.4397], ["Si", 0.1344, 0.3761, 0.4064], ["Si", 0.3765, 0.1186, 0.4004], ["Si", 0.1248, 0.8783, 0.4052], ["Si", 0.3866, 0.6245, 0.4029], ["Si", 0.6228, 0.3723, 0.4041], ["Si", 0.888, 0.124, 0.4028], ["Si", 0.6307, 0.876, 0.4041], ["Si", 0.8752, 0.6161, 0.3938], ["Si", 0.0076, 0.2542, 0.3578], ["Si", 0.247, 0.998, 0.3565], ["Si", 0.0036, 0.7534, 0.357], ["Si", 0.2534, 0.5018, 0.3588], ["Si", 0.4997, 0.2491, 0.3575], ["Si", 0.7542, 0.0021, 0.3584], ["Si", 0.5058, 0.7525, 0.357], ["Si", 0.7429, 0.4927, 0.3546], ["Si", 0.125, 0.125, 0.3121], ["Si", 0.375, 0.375, 0.3121], ["Si", 0.125, 0.625, 0.3121], ["Si", 0.375, 0.875, 0.3121], ["Si", 0.625, 0.125, 0.3121], ["Si", 0.875, 0.375, 0.3121], ["Si", 0.625, 0.625, 0.3121], ["Si", 0.875, 0.875, 0.3121], ["Si", 0.0, 0.0, 0.2675], ["Si", 0.25, 0.25, 0.2675], ["Si", 0.0, 0.5, 0.2675], ["Si", 0.25, 0.75, 0.2675], ["Si", 0.5, 0.0, 0.2675], ["Si", 0.75, 0.25, 0.2675], ["Si", 0.5, 0.5, 0.2675], ["Si", 0.75, 0.75, 0.2675], ["Si", 0.125, 0.375, 0.2229], ["Si", 0.375, 0.125, 0.2229], ["Si", 0.125, 0.875, 0.2229], ["Si", 0.375, 0.625, 0.2229], ["Si", 0.625, 0.375, 0.2229], ["Si", 0.875, 0.125, 0.2229], ["Si", 0.625, 0.875, 0.2229], ["Si", 0.875, 0.625, 0.2229], ["Si", 0.0, 0.25, 0.1783], ["Si", 0.25, 0.0, 0.1783], ["Si", 0.0, 0.75, 0.1783], ["Si", 0.25, 0.5, 0.1783], ["Si", 0.5, 0.25, 0.1783], ["Si", 0.75, 0.0, 0.1783], ["Si", 0.5, 0.75, 0.1783], ["Si", 0.75, 0.5, 0.1783], ["Si", 0.125, 0.125, 0.1337], ["Si", 0.375, 0.375, 0.1337], ["Si", 0.125, 0.625, 0.1337], ["Si", 0.375, 0.875, 0.1337], ["Si", 0.625, 0.125, 0.1337], ["Si", 0.875, 0.375, 0.1337], ["Si", 0.625, 0.625, 0.1337], ["Si", 0.875, 0.875, 0.1337], ["Si", 0.9977, 0.001, 0.0896], ["Si", 0.2489, 0.2512, 0.0879], ["Si", 0.9959, 0.4997, 0.0886], ["Si", 0.2457, 0.7551, 0.0885], ["Si", 0.4962, 0.0, 0.0886], ["Si", 0.7503, 0.2547, 0.0876], ["Si", 0.4974, 0.4999, 0.0879], ["Si", 0.7457, 0.7559, 0.0894], ["Si", 0.1173, 0.3721, 0.0423], ["Si", 0.366, 0.1176, 0.0437], ["Si", 0.1199, 0.8809, 0.0437], ["Si", 0.3689, 0.6268, 0.0441], ["Si", 0.6243, 0.3795, 0.041], ["Si", 0.8767, 0.126, 0.0439], ["Si", 0.6202, 0.8767, 0.0426], ["Si", 0.8714, 0.6325, 0.0464], ["Si", 0.0218, 0.2208, 0.9963], ["Si", 0.2272, 0.0106, 0.9901], ["Si", 0.0055, 0.7403, 0.9994], ["Si", 0.2118, 0.5307, 0.0028], ["Si", 0.5157, 0.2242, 0.0032], ["Si", 0.7305, 0.0234, 0.0008], ["Si", 0.5111, 0.7308, 0.9992], ["Si", 0.7283, 0.5374, 0.0009], ["Ti", 0.671, 0.7291, 0.848], ["O", 0.9339, 0.8372, 0.6976], ["O", 0.2171, 0.6976, 0.4838], ["Ti", 0.6482, 0.3152, 0.7724], ["O", 0.7661, 0.3613, 0.6539], ["O", 0.7056, 0.8624, 0.6291], ["O", 0.5833, 0.2149, 0.6355], ["O", 0.5321, 0.043, 0.4911], ["O", 0.5788, 0.1042, 0.8956], ["Ti", 0.3253, 0.7982, 0.5886], ["O", 0.2319, 0.6927, 0.8854], ["O", 0.0972, 0.7323, 0.6434], ["Ti", 0.3116, 0.6449, 0.8241], ["Ti", 0.9386, 0.2295, 0.7646], ["Ti", 0.6889, 0.3224, 0.5895], ["Ti", 0.1474, 0.5944, 0.5234], ["O", 0.8572, 0.0954, 0.8781], ["O", 0.5616, 0.2735, 0.5502], ["O", 0.4435, 0.5141, 0.5833], ["Hf", 0.0417, 0.7251, 0.8428], ["Ti", 0.8364, 0.5535, 0.8995], ["O", 0.6243, 0.1261, 0.9897], ["Ti", 0.312, 0.3519, 0.6545], ["O", 0.3829, 0.9462, 0.8679], ["O", 0.6998, 0.6999, 0.788], ["O", 0.9322, 0.7904, 0.559], ["O", 0.6424, 0.6238, 0.4604], ["O", 0.8573, 0.7175, 0.8655], ["O", 0.3482, 0.261, 0.5981], ["O", 0.6188, 0.6322, 0.9854], ["O", 0.7748, 0.2044, 0.5726], ["O", 0.4542, 0.8242, 0.7528], ["O", 0.9564, 0.7574, 0.7831], ["Hf", 0.9477, 0.2617, 0.8854], ["O", 0.0587, 0.1538, 0.734], ["O", 0.3769, 0.8738, 0.4624], ["O", 0.8354, 0.7479, 0.4808], ["O", 0.1816, 0.8926, 0.9566], ["O", 0.9811, 0.9957, 0.5022], ["Ti", 0.9068, 0.9481, 0.5531], ["O", 0.1398, 0.131, 0.4638], ["O", 0.3138, 0.0702, 0.7739], ["O", 0.1301, 0.1247, 0.9806], ["O", 0.7254, 0.1955, 0.4857], ["O", 0.4448, 0.7762, 0.9536], ["O", 0.0074, 0.5636, 0.5685], ["O", 0.2239, 0.4749, 0.6285], ["Ti", 0.8803, 0.4535, 0.6985], ["O", 0.1099, 0.6341, 0.987], ["Ti", 0.8302, 0.9355, 0.6595], ["Hf", 0.5251, 0.6382, 0.7628], ["Hf", 0.3148, 0.8475, 0.9175], ["O", 0.4962, 0.4924, 0.5028], ["O", 0.1283, 0.6208, 0.7219], ["O", 0.4697, 0.967, 0.6723], ["O", 0.3137, 0.4841, 0.8617], ["O", 0.2336, 0.3757, 0.71], ["Ti", 0.8317, 0.7486, 0.7458], ["O", 0.7253, 0.4822, 0.5556], ["O", 0.3443, 0.21, 0.8679], ["O", 0.3317, 0.2662, 0.4898], ["O", 0.347, 0.0284, 0.95], ["Ti", 0.6854, 0.2303, 0.6802], ["O", 0.3671, 0.7272, 0.6414], ["O", 0.9813, 0.4965, 0.6556], ["Ti", 0.2555, 0.3314, 0.8465], ["O", 0.5468, 0.0249, 0.5804], ["O", 0.8457, 0.4035, 0.8746], ["Ti", 0.4758, 0.5808, 0.644], ["O", 0.7926, 0.3182, 0.7369], ["Hf", 0.3855, 0.365, 0.5409], ["Ti", 0.4059, 0.829, 0.694], ["O", 0.9351, 0.7769, 0.9537], ["O", 0.804, 0.094, 0.7775], ["O", 0.5793, 0.0016, 0.7972], ["O", 0.1398, 0.572, 0.8098], ["O", 0.5096, 0.6663, 0.6984], ["O", 0.2509, 0.4838, 0.9528], ["O", 0.4784, 0.7786, 0.5651], ["Ti", 0.1797, 0.5261, 0.9024], ["O", 0.3166, 0.1779, 0.6764], ["O", 0.6607, 0.2532, 0.825], ["O", 0.74, 0.9652, 0.5408], ["O", 0.0013, 0.4055, 0.7432], ["O", 0.3031, 0.9604, 0.5994], ["O", 0.122, 0.3539, 0.8823], ["Ti", 0.0998, 0.7726, 0.6992], ["O", 0.9964, 0.5584, 0.4885], ["O", 0.2406, 0.8605, 0.7045], ["O", 0.4523, 0.2591, 0.9552], ["O", 0.0338, 0.8829, 0.8724], ["Hf", 0.6914, 0.0778, 0.8486], ["O", 0.6204, 0.6046, 0.6203], ["Ti", 0.6785, 0.0295, 0.7477], ["O", 0.8061, 0.5117, 0.9552], ["Hf", 0.2347, 0.1952, 0.7366], ["O", 0.2303, 0.4597, 0.5286], ["O", 0.8713, 0.3771, 0.4594], ["O", 0.2476, 0.7959, 0.8094], ["Hf", 0.4152, 0.0905, 0.6241], ["O", 0.7912, 0.9781, 0.9554], ["O", 0.4841, 0.7047, 0.8286], ["Ti", 0.6381, 0.1214, 0.5281], ["Ti", 0.093, 0.5769, 0.6199], ["O", 0.7666, 0.082, 0.6855], ["O", 0.2274, 0.3235, 0.7878], ["O", 0.692, 0.7191, 0.5493], ["Hf", 0.8756, 0.8916, 0.9065], ["O", 0.7236, 0.8786, 0.7282], ["O", 0.9195, 0.9885, 0.6146], ["O", 0.9858, 0.2395, 0.8179], ["O", 0.6737, 0.5999, 0.8825], ["Hf", 0.8589, 0.6395, 0.5326], ["Ti", 0.5878, 0.5846, 0.5585], ["Ti", 0.4282, 0.1408, 0.9144], ["O", 0.7083, 0.8892, 0.8679], ["Hf", 0.3863, 0.9298, 0.8034], ["O", 0.5896, 0.1936, 0.7321], ["Ti", 0.1589, 0.487, 0.7552], ["Ti", 0.6266, 0.8728, 0.5766], ["O", 0.9617, 0.2641, 0.9496], ["O", 0.4553, 0.4257, 0.6675], ["O", 0.8223, 0.598, 0.7174], ["O", 0.0204, 0.5814, 0.8917], ["O", 0.3502, 0.5726, 0.7715], ["O", 0.2085, 0.6872, 0.5711], ["O", 0.5831, 0.4628, 0.7681]]}, "definitions": "The barrier for holes is the channel's valence edge less the insulator's, and that for electrons is the insulator's conduction edge less the channel's. By our own rule, the glass's valence edge passes over one filled level for every 20 anions, which in oxides usually puts it 0.2 to 0.7 eV under the highest, and with nitrogen can put it further. Its conduction edge passes over up to as many empty levels that are spread over fewer than ten atoms.", "run_times": ["r²SCAN and HSE06 on the channel's crystal in our DFT code (8 atoms): 26 s on 16 vCPUs (Intel Xeon).", "melt, quench and vibrations of the glass with PET-MAD, 6 runs (102 atoms): 1,561 to 2,541 s each on 4 vCPUs (AMD EPYC).", "r²SCAN relaxation of the glass in our DFT code, 6 runs (102 atoms): 176 to 588 s each on 16 vCPUs (AMD EPYC).", "levels of the glass in our DFT code, once with HSE06 and twice with dielectric-dependent PBE0, 6 runs (102 atoms): 340 to 670 s each on 16 vCPUs (AMD EPYC).", "melt and quench of the insulator on the channel with PET-MAD, 10 runs (215 atoms): 969 to 2,404 s each on 16 vCPUs (AMD EPYC).", "r²SCAN relaxation of the stack in our DFT code, 10 runs (215 atoms): 167 to 380 s each on 16 vCPUs (AMD EPYC, Intel Xeon)."]}